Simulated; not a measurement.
{"formula": "MgNb4VO12", "space_group": "P1", "property": "orbital make-up of the electronic states", "method": {"name": "r²SCAN+U (U = 1 eV on V), with Löwdin's projections of the states", "program": "our DFT code", "known_error": "In our tests on eleven compounds of Cr to Ni, VASP's U, which acts on other orbitals than our DFT code's, gave the d states 1 to 9 points more of the valence edge, in one made the lowest empty state another band's, and moved the d states' centre up by up to 0.4 eV and the anion's p down by up to 0.6 in the five where those were compared, while another choice of orbitals often changes a share by 10 to 60% of itself."}, "notes": ["Our DFT code projects the states on free atoms' orbitals, made orthogonal by Löwdin's method, and our own script averages over energy, so counts and shares are approximate.", "A shell's centre is the mean energy of the middle 80% of its filled states, over all its element's atoms, and its marks are the means around their 10% and 90% points. Its count includes its share of the bonds, so a formally empty shell has one too.", "What a shell has below the lowest energy that is counted, as in the 2s bands of N, O and F, is left out, so its count can be short.", "Energies are from the valence-band top, and states are counted down to −12 eV. A shell may have gaps between its marks, so its centre is a mean and needn't be a level. Weight in a distant band can pull a mark far out, and the centre too.", "The U lowers the filled states of the shell that it acts on and raises the empty ones, so these figures depend on its size.", "The shares of the highest filled and the lowest empty state are means over any states that are degenerate with them. Those within 0.3 eV can differ, since a flatter band nearby can outweigh that state.", "The rest of the states lies in shells that aren't named, such as most elements' outer s, or in no orbital, as between the atoms. Most metals' empty p shells aren't projected on, so their neighbours' counts and shares take in part of that weight.", "The remaining notes are on the crystal's structure and ground state.", "In our tests on oxides, the gap in r²SCAN with a U missed measured ones by 0.5 eV on average, and was about as often too wide as too narrow.", "r²SCAN+U can choose the wrong magnetic order, or give one to a crystal that really has none."], "structure": {"cell": {"a": 5.225, "b": 5.56, "c": 7.637, "alpha": 85.09, "beta": 89.98, "gamma": 89.99}, "sites": [["Mg", "1a", 0.0013, 0.0003, 0.0003], ["Nb", "1a", 0.501, 0.0813, 0.7896], ["Nb", "1a", 0.5011, 0.0731, 0.2846], ["Nb", "1a", 0.9976, 0.574, 0.7896], ["Nb", "1a", 0.9985, 0.5818, 0.2924], ["V", "1a", 0.4981, 0.4876, 0.4947], ["O", "1a", 0.0873, 0.627, 0.0557], ["O", "1a", 0.1985, 0.9095, 0.7715], ["O", "1a", 0.2102, 0.317, 0.3602], ["O", "1a", 0.3143, 0.4275, 0.7385], ["O", "1a", 0.3188, 0.7931, 0.3708], ["O", "1a", 0.3619, 0.1081, 0.0562], ["O", "1a", 0.5943, 0.1249, 0.5515], ["O", "1a", 0.6899, 0.4132, 0.2656], ["O", "1a", 0.7197, 0.825, 0.8586], ["O", "1a", 0.818, 0.9309, 0.2348], ["O", "1a", 0.8202, 0.2922, 0.8763], ["O", "1a", 0.8633, 0.6095, 0.5581]], "relaxed_in": "r²SCAN+U (U = 1 eV on V)", "starting_structure": "a calculated one from the Materials Project"}, "values": {"filled_shells": {"Nb 4d": {"electrons_per_atom": 2.5, "centre_eV": -6.11, "lower_mark_eV": -7.5, "upper_mark_eV": -3.9}, "V 3d": {"electrons_per_atom": 3.4, "centre_eV": -1.33, "lower_mark_eV": -5.9, "upper_mark_eV": 0.0}, "O 2p": {"electrons_per_atom": 4.9, "centre_eV": -4.84, "lower_mark_eV": -7.0, "upper_mark_eV": -3.2}}, "shares_within_0.3_eV_of_the_valence_band_top_percent": {"V 3d": 77, "O 2p": 12, "Nb 4d": 9, "the rest": 2}, "shares_within_0.3_eV_of_the_conduction_band_bottom_percent": {"Nb 4d": 79, "O 2p": 13, "V 3d": 4, "the rest": 4}, "shares_of_the_highest_filled_state_percent": {"V 3d": 76, "O 2p": 13, "Nb 4d": 8, "the rest": 2}, "shares_of_the_lowest_empty_state_percent": {"Nb 4d": 80, "O 2p": 10, "V 3d": 5, "the rest": 4}}, "ground_state": {"method": "r²SCAN+U", "program": "our DFT code", "energy_above_hull_meV_per_atom": 70, "magnetic_order": "antiferromagnetic"}, "run_times": {"this_property": ["Our DFT code, r²SCAN+U single point with density of states (36 atoms, 60 k-points, 440-point k-mesh for the density of states, spin-polarised): 21 min on 16 vCPUs (Intel Xeon)."]}}